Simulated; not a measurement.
{"film": "amorphous In–Al–Zn oxide (In:Al:Zn = 3:1:2)", "defect": "an oxygen vacancy", "series": "Oxygen vacancies in amorphous In–Al–Zn oxide (In:Al:Zn = 3:1:2), from site to site", "method": "Plane-wave PAW DFT in our DFT code, at the one k-point (¼, ¼, ¼) and at the film's own fixed lattice. r²SCAN found the structures, with the middle of a smooth cutoff at 330 eV in the searches and then at 540 eV. HSE06, DD-PBE0 and HISS are single points at those structures, at 510 eV. DD-PBE0 has 1/ε∞ = 0.274 of exact exchange, by the film's calculated ε∞, and HISS is a double range-separated hybrid. An even number of electrons was relaxed without spin, and then tested for a lower magnetic state in r²SCAN, but in the hybrids only at saddles with a narrow gap. \"HSE06, relaxed\" is no single point, but has each structure converged again in HSE06. At each charge DFT relaxed starting structures about the site, and for a full shell that stayed there a learned potential proposed more. The lowest form at the site was taken, which needn't be the lowest in the cell. Where hops were searched, it then settled, step by step, into any lower minimum that it reaches with its electrons kept, either over less than 0.2 eV or, if that minimum is no hop away, by a way no higher than its lowest hop. Values are for the settled form unless they say otherwise. A vacancy lies at that O site of the perfect film which is left over when all O are matched to those by the least movement, so it can move while trapped electrons stay on some of the same metals. An ionised one often settles at another site, and its main level then includes that move. Annealing, which wasn't done, would let an ionised one find lower sites and the glass close up further about it, and so raise its levels. Where no other start held two electrons, some moved metals or an O by 1 to 3 Å to make room for them, and how fast such a form arises is unknown. A formation energy has the Fermi level at the conduction edge, counts O from ½O₂ and H from ½H₂ at rest, and has Kumagai and Oba's correction for a charge's images. A level (q/q′) is the Fermi level at which those charges tie. Levels are counted from the same method's conduction edge in the perfect cell, with its atoms at rest, so a negative one is in the gap and a positive one in the band. That edge is at Γ, from a 2×2×2 mesh. Electrons that spread over more than a quarter of the atoms are the band's, and give no value. Atoms' shares and charges, lengths and harmonic wavenumbers are r²SCAN's. A free energy adds the ideal gas and three modes for each atom that comes or goes, and no other change in the film's vibrations or edges. To see whether the glass itself had relaxed, each full shell's form was undone, with any missing O put back in the best of up to 25 holes. A form one hop away wasn't, and may include such a gain. It's the end of one of the lowest few hops, and others may end lower. A metal counts as bonded to O and to H within 2.65 and 2.45 Å for In, 2.35 and 2.2 Å for Al and 2.5 and 2.25 Å for Zn. A bond to O is broken or made if it passes that by 0.15 Å on both sides. Coordinates are in Å from the O, the vacant site, the H or the middle of two H.", "film's_making": "The film is modelled by 6 cubic and periodic cells of 154 atoms, with no surface and no hydrogen of their own. They're fully oxidised (In at +3, Al at +3, Zn at +2), so no cation dopes them, and they have no carriers. A learned potential cooled each from a melt, at 30 K/ps from 1,900 to 700 K, at no pressure. Its cations began mixed at random, and cells so small can't show whether they would separate. r²SCAN relaxed the cells to zero pressure, though a cube keeps a shear stress, mostly of 1 to 2 GPa, and aged them: it put a vacancy (neutral, and +2) or a proton at each O, or a hydride beside each metal atom, relaxed, undid that and relaxed again, and kept forms that were over 0.04 eV lower with no O–O or metal–metal bond. A wider search can still find lower ones. A sputtered or ALD film isn't made so, and its structure may differ.", "known_errors": "A random sample of defects was repeated, across some tens of amorphous oxides of In or Sn with various other cations. At the same structures, 34 r²SCAN levels differed in VASP by 0.03 eV, and 70 formation energies by 0.05 (root mean squares; 2 and 4% of the gap). From each method's conduction edge, 136 levels lay on average 0.53 eV higher in r²SCAN than in the RPA with G₀W₀'s edge, and 0.38 higher in HSE06 (20 and 14% of G₀W₀'s gap). DD-PBE0's and HISS's differed from the RPA's by 2 and 4% of it (root mean squares), though their gaps are 19 and 23% wider. None of those was a one-electron level, or that of a hydroxyl's own search. The following tests are of the same methods in amorphous In–Ga–Zn oxides, and not in this film. At 34 sites r²SCAN's search was repeated with twice the effort and another seed. Of their 60 forms, 49 kept their energy within 0.05 eV. Seven came out lower, by up to 0.4 eV (about 30% of r²SCAN's gap), and four higher, by up to 0.75. Forms in five compositions were relaxed again in cells eight times as large, in r²SCAN at the lower cutoff and with no new search. Some bare vacancies then gave their electrons to the band, and fell by 0.4 to 1.5 eV (30% of r²SCAN's gap or more), so the small cell can hold forms that a film wouldn't. They were all three neutral ones whose filled level lay within 0.3 eV of the conduction edge, three of 13 from there to 0.7, and seven of nine at +1 within 0.6, but none of 13 deeper forms. With electrons kept at the defect, 39 levels moved by 0.05 eV (root mean square; 4% of that gap), and 81 formation energies by 0.06, but 20 others, in which more than five atoms move over 0.5 Å, by 0.18 (15%). Where the ionised vacancy barely stays at its site, how far it settles depends on the search. ", "lab_check": "Nothing that this method gives for defects in this film has been checked against measurements. Against six measured amorphous oxides with Sn or Mg, HSE06's gaps were on average 31% too narrow, and HISS's and DD-PBE0's 12 and 15% off (root mean squares). What follows is of the same method in oxides of In, Ga and Zn alone. We found no measured thermodynamic level or formation energy of this defect in an amorphous film, so those and their trends with composition are unchecked. In crystalline ZnO, each method makes the vacancy deep, with no stable +1 charge, as is observed. Its filled level's depth there was 32% (1.0 eV) less than its absorption peak's energy in HSE06, which misses our bar of 0.8 eV, and 9 to 11% less in DD-PBE0 and HISS. With no bar set, 53 neutral vacancies' filled levels in amorphous InGaZnO₄ were compared with the mean optical depths of states in two sorts of transistor, which were put down to vacancies only by comparison with DFT. On average HSE06's were 17 and 31% too shallow, DD-PBE0's 36 and 13% too deep, and HISS's within 15%. HSE06's gap of amorphous InGaZnO₄ is 21% under measured ones, and DD-PBE0's and HISS's are 8 to 9% over.", "cell": {"atoms": "In33 Al11 Zn22 O88", "side_Å": 12.54, "film's_density_g/cm³": 5.88}, "site": "cell 2, site 70 (InAlZn), an O that was chosen at random, apart from its cell's others", "that_O_in_the_perfect_film": {"its_metals_(and_how_many_O_each_has)": "Al at 1.75 Å (4 O), Zn at 1.92 Å (4 O), In at 2.10 Å (6 O)", "Bader_charge_e": -1.48, "electron's_potential_energy_over_the_mean_at_O_eV": 0.17, "atoms_within_3.5_Å_xyz": "O 0.00 0.00 0.00; Al 0.24 0.85 1.51; Zn -1.55 -1.10 0.30; In 0.64 0.40 -1.96; O 0.60 -0.37 2.72; O -1.21 1.76 1.90; O -0.63 -2.86 0.34; O 1.61 1.90 1.59; O 2.52 1.14 -1.47; O -1.39 0.16 -2.80; O -2.67 1.63 -0.62; O 0.12 2.53 -1.99; O 0.78 -1.66 -2.73; O -2.21 -1.29 2.13; O -2.88 -1.23 -1.13; In 3.16 1.16 0.47; Al -2.84 0.37 -1.85"}, "cell's_gap_eV": {"r²SCAN": 1.33, "HSE06": 2.41, "DD-PBE0": 3.34, "HISS": 3.33, "HSE06, relaxed": 2.46}, "calculated_static_permittivity_in_the_correction": 13.8, "charges": [{"charge": "+2", "starting_structures": "29, of which 3 went to another place or bonding", "film's_change": {"furthest_move": "Al by 1.41 Å", "move_over_0.5_Å": "1 Al and 5 O", "bonds_broken": "3 In–O and 4 Zn–O", "bonds_made": "1 Al–O and 2 Zn–O"}, "atoms_within_3.5_Å_xyz": "Zn -1.88 -0.95 0.37; In 0.69 0.44 -2.22; O -2.40 0.86 -0.23; O -0.66 -2.56 0.26; O 0.75 -0.37 2.66; O 2.37 1.08 -1.31; O -0.85 1.89 2.14; O -1.37 0.24 -2.80; Al 0.70 1.39 2.74; O 0.72 -1.66 -2.69; O 0.20 2.52 -2.17; O -2.21 -1.24 2.23; Al -2.84 0.25 -1.81; O 1.98 2.07 1.85; Al 0.98 -3.36 0.02; O -2.85 -1.47 -1.40", "formation_energy_eV": {"r²SCAN": 4.24, "HSE06": 4.27, "DD-PBE0": 5.09, "HISS": 5.26, "HSE06, relaxed": 4.33}, "of_which_the_images'_correction_in_r²SCAN_eV": 0.34, "a_lower_form_one_hop_away": {"hop": "the vacancy moves", "barrier_in_r²SCAN_eV": 0.72, "formation_energy_eV": {"r²SCAN": 2.89, "HSE06": 3.0, "DD-PBE0": 3.82, "HISS": 3.99, "HSE06, relaxed": 3.03}}}, {"charge": "+1", "starting_structures": "5, of which 1 gave electrons to the conduction band", "trapped_electrons": {"of_the_highest_filled_level": "In with 4 O has 32% (and gains 0.55 e), Zn with 4 O has 8% (and gains 0.08 e)", "closest_of_those_metals": "In–Zn at 3.01 Å, against 3.48 in the perfect film"}, "film's_change": {"furthest_move": "Al by 1.54 Å", "move_over_0.5_Å": "1 Al, 6 O, 1 Zn and 1 In", "bonds_broken": "4 In–O and 4 Zn–O", "bonds_made": "1 In–O, 1 Al–O and 3 Zn–O"}, "trapped_electrons'_Kohn–Sham_level_eV": {"r²SCAN": -0.54, "HSE06": -1.05, "DD-PBE0": -1.89, "HISS": -1.6, "HSE06, relaxed": -1.08}, "formation_energy_eV": {"r²SCAN": 4.34, "HSE06": 4.35, "DD-PBE0": 4.81, "HISS": 5.22, "HSE06, relaxed": 4.37}, "of_which_the_images'_correction_in_r²SCAN_eV": 0.07}, {"charge": "0", "starting_structures": "28", "trapped_electrons": {"of_the_highest_filled_level": "In with 4 O has 25% (and gains 0.83 e), Zn with 3 O has 19% (and gains 0.35 e)", "closest_of_those_metals": "In–Zn at 2.59 Å, against 3.48 in the perfect film"}, "film's_change": {"furthest_move": "Al by 1.58 Å", "move_over_0.5_Å": "1 Al, 3 O, 1 In and 1 Zn", "bonds_broken": "1 In–O and 2 Zn–O", "bonds_made": "1 In–O, 1 Al–O and 1 Zn–O"}, "atoms_within_3.5_Å_xyz": "In 0.33 0.23 -1.24; Zn -1.36 -0.99 0.30; O 2.29 1.00 -1.25; O -0.60 -2.85 0.33; O -0.82 1.87 2.15; O -2.51 1.57 -0.60; O 0.64 -0.26 3.06; O 0.08 2.35 -2.10; O -1.34 0.12 -2.88; O 0.77 -1.65 -2.70; O -2.13 -1.30 2.09; In 3.10 0.99 0.61; O -2.84 -1.24 -1.15; Al 0.72 1.49 2.90; Al -2.79 0.36 -1.88; O 2.00 2.06 1.93", "trapped_electrons'_Kohn–Sham_level_eV": {"r²SCAN": -0.75, "HSE06": -1.34, "DD-PBE0": -2.17, "HISS": -1.86, "HSE06, relaxed": -1.41}, "formation_energy_eV": {"r²SCAN": 4.17, "HSE06": 3.93, "DD-PBE0": 3.99, "HISS": 4.37, "HSE06, relaxed": 3.93}, "a_lower_form_one_hop_away": {"hop": "the vacancy moves", "barrier_in_r²SCAN_eV": 1.62, "formation_energy_eV": {"r²SCAN": 3.33, "HSE06": 2.99, "DD-PBE0": 3.04, "HISS": 3.37, "HSE06, relaxed": 3.0}}}], "level_(+2/0)_from_the_conduction_edge_eV": {"r²SCAN": -0.04, "HSE06": -0.17, "DD-PBE0": -0.55, "HISS": -0.45, "HSE06, relaxed": -0.2}, "that_level_with_the_lower_forms_one_hop_away_eV": {"r²SCAN": 0.22, "HSE06": -0.01, "DD-PBE0": -0.39, "HISS": -0.31, "HSE06, relaxed": -0.01}, "stable_charge_at_the_conduction_edge,_before_any_hop": {"r²SCAN": "0", "HSE06": "0", "DD-PBE0": "0", "HISS": "0", "HSE06, relaxed": "0"}, "those_methods_agree_on_it": true, "levels_with_every_charge_at_the_chosen_site_eV": {"(+2/+1)": {"r²SCAN": 0.1, "HSE06": 0.07, "DD-PBE0": -0.28, "HISS": -0.04, "HSE06, relaxed": 0.04}, "(+1/0)": {"r²SCAN": -0.17, "HSE06": -0.42, "DD-PBE0": -0.83, "HISS": -0.85, "HSE06, relaxed": -0.44}}, "correlation_energy_U_there,_the_second_electron's_level_less_the_first's_eV": {"r²SCAN": -0.27, "HSE06": -0.49, "DD-PBE0": -0.55, "HISS": -0.81, "HSE06, relaxed": -0.48}, "notes": ["At charge +1, in r²SCAN, the highest filled level lies over the conduction edge or within 0.6 eV of it, so in a larger cell the band may take its electrons.", "In r²SCAN, the other charge is the stable one after that hop."], "note_on_the_runs": "A run of rough relaxations has up to four, with the time of all and the steps of the longest.", "run_times": ["rough r²SCAN relaxations of a search, in our DFT code, 37 runs (153 to 154 atoms): 57 to 1,797 s each on 4 vCPUs (AMD EPYC, AMD EPYC 9755, Intel Xeon).", "relaxations with a learned potential, and not DFT, 2 runs (153 atoms): 6 s each on one shared H100.", "r²SCAN relaxation and single point, in our DFT code, 4 runs (153 to 154 atoms): 175 to 397 s each on 8 vCPUs (AMD EPYC, AMD EPYC 9755).", "single points in HSE06, DD-PBE0, HISS, with the search for lower states, in our DFT code, 4 runs (153 to 154 atoms): 35 to 83 s each on one H100.", "HSE06 relaxation and single point, in our DFT code, 4 runs (153 to 154 atoms): 20 to 41 s each on one H100.", "the molecule O₂ in each method, in our DFT code (2 atoms): 195 s on 8 vCPUs (AMD EPYC).", "r²SCAN force constants by finite differences, in our DFT code (154 atoms): 202 s on 8 vCPUs (AMD EPYC 9755).", "single points in r²SCAN, HSE06, DD-PBE0, HISS, with the search for lower states, in our DFT code (154 atoms): 103 s on one H100.", "single points in HSE06, with the search for lower states, in our DFT code (154 atoms): 33 s on one H100."]}